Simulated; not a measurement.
{"formula": "ZrPd2Au", "space_group": "I4/mmm", "property": "relaxed structure and formation energy", "method": {"name": "r²SCAN", "program": "our DFT code", "known_error": "On alloys and other crystals with few anions or none in our tests, it missed measured formation enthalpies by 0.05 eV per atom and volumes by 1.5% on average. Its competing phases and elements may have used one too. Put on one zero, their energies agreed within 0.13 meV per atom in nine of ten, but about one magnetic run in fifty ended in another state."}, "notes": ["A learned potential took the relaxation's first steps, and DFT finished it. No distortion of lower symmetry was looked for, except any that an order of spins or orbitals brings, so the crystal may be unstable against one.", "The values with spin–orbit coupling rest on a further run, with no atom moved. All the others leave it out. In our tests on six compounds, our DFT code and VASP differed by 0.01 eV per atom on average in the coupling's effect on the formation energy.", "The hull is built from a list of measured and predicted phases of these elements, in the same method. Most of those were relaxed by a learned potential and then loosely by DFT, which in a few left the potential's cell as it was.", "In our tests the cohesive energies of 22 transition metals missed by 0.4 eV per atom on average, and a compound carries its elements' errors in proportion.", "The states at the Fermi level are averaged over about 0.1 eV.", "The formation energy is relative to ω-Zr (lower in r²SCAN than its usual form), fcc Pd (ferromagnetic in r²SCAN, unlike the real metal; the moments lower that metal by about 10 meV per Pd atom) and fcc Au.", "Our list of phases has no other structure of this formula, so none was compared."], "values": {"formation_energy_eV_per_atom": -0.753, "energy_above_hull_meV_per_atom": 2, "cohesive_energy_eV_per_atom": 5.08, "band_gap_eV": 0.0, "states_at_fermi_level_per_eV_per_atom": 0.33, "unenhanced_sommerfeld_coefficient_mJ_per_K2_per_mol_of_atoms": 0.78, "density_g_per_cm3": 12.44, "volume_Å3_per_atom": 16.71, "magnetic_order": "none", "formation_energy_with_spin_orbit_eV_per_atom": -0.764, "band_gap_with_spin_orbit_eV": 0.0, "states_at_fermi_level_with_spin_orbit_per_eV_per_atom": 0.33, "dimensions_of_bonding": 3, "is_polar": false, "nearest_neighbours_Å": {"Pd–Au": 2.87, "Zr–Pd": 2.87}, "neighbours": {"Zr": "8 Pd at 2.87 Å and 4 Au at 2.87 Å [cuboctahedron]", "Pd": "4 Zr at 2.87 Å, 4 Au at 2.87 Å and 4 Pd at 2.87 Å [cuboctahedron]", "Au": "8 Pd at 2.87 Å and 4 Zr at 2.87 Å [cuboctahedron]"}, "lowest_mixture_of_other_formulas": [{"formula": "ZrPd3", "space_group": "P6_3/mmc", "share_of_atoms": 0.5, "formation_energy_eV_per_atom": -0.847, "structure_is_from": "the Materials Project"}, {"formula": "ZrPdAu2", "space_group": "Pmmn", "share_of_atoms": 0.5, "formation_energy_eV_per_atom": -0.665, "structure_is_from": "OQMD"}], "energy_above_that_mixture_meV_per_atom": 2}, "structure": {"cell": {"a": 4.061, "c": 8.109}, "sites": [["Zr", "2a", 0, 0, 0], ["Pd", "4d", 0, 0.5, 0.25], ["Au", "2b", 0, 0, 0.5]], "relaxed_in": "r²SCAN", "before_relaxation": {"source": "a calculated one from the Alexandria database", "space_group": "I4/mmm", "cell": {"a": 4.1, "c": 8.167}, "sites": [["Zr", "2a", 0, 0, 0], ["Pd", "4d", 0, 0.5, 0.25], ["Au", "2b", 0, 0, 0.5]]}}, "notes_on_the_results": {"notes": ["No lower state came from starting with parallel or opposed spins."]}, "run_times": {"relaxation_and_ground_state": ["The learned potential PET-MAD, first guess at the structure, which DFT may not use (4 atoms): 13 s on 4 vCPUs (AMD EPYC).", "Our DFT code, r²SCAN single point, 8 runs: from 6 s (4 atoms, 432 k-points, light settings) to 16 s (8 atoms, 216 k-points, spin-polarised, light settings) on 4 vCPUs (AMD EPYC), summing to 72 s.", "Our DFT code, r²SCAN single point (8 atoms, 288 k-points, spin-polarised, light settings): 8 s on 16 vCPUs (AMD EPYC).", "Our DFT code, r²SCAN relaxation (4 atoms, 600 k-points, 5 steps): 10 s on 4 vCPUs (AMD EPYC).", "Our DFT code, r²SCAN relaxation (4 atoms, 3,200 k-points, 5 steps): 10 s on 16 vCPUs (AMD EPYC).", "Our DFT code, r²SCAN single point with band energies (4 atoms, 800 k-points, bands at 278 k-points): 13 s on 4 vCPUs (AMD EPYC).", "Our DFT code, r²SCAN single point with density of states (4 atoms, 2,025 k-points): 14 s on 4 vCPUs (AMD EPYC).", "Our DFT code, r²SCAN+SOC single point with density of states (4 atoms, 2,025 k-points): 13 s on 16 vCPUs (AMD EPYC).", "Together these used 16 vCPU-minutes."]}}